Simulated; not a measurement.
{"formula": "Sr3Zn3Ga8", "space_group": "C2/m", "property": "optical response and colour of a metal", "method": {"name": "r²SCAN", "program": "dft", "known_error": "In our tests on 21 metals, its reflectance near 633 nm missed the measured one by 4 percentage points in the median, but by 19 to 28 in copper, TiN and AuAl₂, and in an earlier test by 38 in VN."}, "notes": ["The spectrum is that of independent particles, without local fields or spin–orbit coupling. The free electrons' damping isn't calculated, but taken as 0.1 eV. The transitions between bands are smeared by 0.1 eV, and their lifetimes, which would smooth peaks and dips, are left out.", "A reflectance is a flat surface's at normal incidence, and the colour is that of its mirror reflection in daylight. They and ε are means over polarisations. The film is free-standing and has that mean ε, and the sunlight is AM1.5G. The sphere is far smaller than the wavelength, and a value for a range is a mean over photon energy.", "The lowest plasmon is taken as the first energy at which ε₁ rises through zero with an ε₂ under 2, or under 5 if that zero is sharp. The strongest peak of energy loss can lie far higher. Over 8 eV ε₁ often grazes zero, so the plasmon can be many eV wide, and another zero could have counted. Its energy hasn't been tested against measurement."], "structure": {"cell": {"a": 16.451, "b": 4.425, "c": 9.975, "beta": 127.22}, "sites": [["Sr", "2a", 0, 0, 0], ["Sr", "4i", 0.3079, 0, 0.3085], ["Zn", "2c", 0, 0, 0.5], ["Zn", "4i", 0.3405, 0, 0.7044], ["Ga", "4i", 0.1466, 0, 0.4208], ["Ga", "4i", 0.1503, 0, 0.8761], ["Ga", "4i", 0.3433, 0, 0.9715], ["Ga", "4i", 0.4984, 0, 0.7028]], "relaxed_in": "r²SCAN", "starting_structure": "a calculated one from the Alexandria database"}, "values": {"unscreened_plasma_energy_of_free_electrons_eV": 4.49, "least_unscreened_plasma_energy_over_polarisations_eV": 3.63, "polarisation_of_plasmon_and_onset": "in the direction in which the crystal conducts best", "lowest_plasmon_eV": 12.59, "interband_onset_eV": null, "reflectance_percent": {"450 nm": 60, "550 nm": 64, "633 nm": 67, "650 nm": 67}, "permittivity_at_633_nm": {"ε1": -13, "ε2": 22}, "interband_ε2": {"0.5 eV": 94, "0.75 eV": 55, "1 eV": 42, "1.25 eV": 39, "1.5 eV": 34, "2 eV": 21, "3 eV": 14, "5 eV": 4.7}, "plasmonic_quality_−ε1/ε2_at_633_nm": 0.57, "colour_CIELAB": {"L*": 84, "a*": 1, "b*": 4, "C*": 4}, "sunlight_absorbed_by_an_opaque_piece_percent": 32, "daylight_through_a_10_nm_film_percent": 21, "width_of_hyperbolic_range_eV": 0.0, "absorption_of_a_small_sphere_in_water_um2_per_um3": {"400 to 700 nm": 14, "700 to 1350 nm": 3.8}, "mean_interband_ε2_from_800_to_2500_nm": 48}, "ground_state": {"method": "r²SCAN", "program": "dft", "energy_above_hull_meV_per_atom": 104, "magnetic_order": "none"}, "notes_on_the_results": {"notes": ["The free electrons' plasma energy is 4.49 eV (5.1 along b, 4.6 nearly perpendicular to the bc plane and 3.6 at 3° from c). The plasmon is given for light polarised in the direction in which the crystal conducts best. With the transitions between bands, the lowest plasmon lies at 12.59 eV, where that polarisation's ε₁ rises through zero and ε₂, with the free electrons' part, is 0.34.", "For light polarised in the direction in which the crystal conducts best, the ε₂ of the transitions between bands is already over 1 at 0.3 eV, the lowest energy that is looked at, so no onset is given. A clear window, in which it stays under 1 just above the plasmon, is looked for only where the plasmon lies under 5 eV.", "At 633 nm, by axis, ε is −18 + 24i perpendicular to the bc plane, −14 + 23i along b and −5.6 + 20i along c. Depending on the polarisation, the reflectance runs from 60 to 73%, a contrast of 13 points.", "The absorption of a small sphere of it in water has no strong, clear peak between 0.5 and 5 eV, but rises to 103 μm² per μm³ by 5 eV. The sphere's plasmon needs ε₁ near −3.5 and a small ε₂."]}, "run_times": {"this_property": ["r²SCAN single point with independent-particle optics (14 atoms, 240 k-points, 185 bands, k·p interpolation between the k-points): 95 s on 16 vCPUs (Intel Xeon)."]}}